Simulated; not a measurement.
{"step": "CH2* → CH* + H*", "face": "Ru(10-15)", "about": "Part of a network of reactions for the thermal atomic layer deposition of Ru on itself. The slab was cut from the crystal at rev-vdW-DF2's lattice (a = 2.711, c = 4.276 Å), and is 7.2 Å thick, with its lowest 50% of atoms held. It has narrow (0001) terraces, between steps of both close-packed sorts. In rev-vdW-DF2's tests of this slab with Cl, CO and an adatom, a finer k-mesh than the energies' moved an energy of adsorption by up to 0.01 eV (0.6%), a wider cell (where the site was the same) by 0.01 eV (0.6%), and more held layers by 0.13 eV (7.0%), where the percentages are of those energies' mean size.", "method": "Plane-wave PAW DFT in our DFT code. rev-vdW-DF2 made the structures and vibrations, from starts that learned potentials proposed, and r²SCAN+rVV10, optB88-vdW and RPBE are single points on those structures. optB88-vdW is close kin to rev-vdW-DF2, so their agreement shows little, and RPBE has no dispersion, so it binds large fragments too weakly. A star marks what is adsorbed. Each fragment is alone in its cell on a clean face, where a film that grows is crowded and rough. Energies are electronic, with no zero-point energy unless they say so. The slab is Ru80, with its lowest 40 atoms held, in a cell of 1.35 nm² by 22.5 Å, with a dipole correction. Its k-mesh is 2×2 shifted for structures and 3×3 for energies, which are extrapolated from a Gaussian smearing of 0.2 eV. Each energy had a search for lower electronic states. rev-vdW-DF2's also tested for a magnet, and the other methods have spin only where it found one. Wavenumbers are with the slab held still, so by the reduced mass the stretch of a bond to one of its atoms is too low, by up to about half where that atom is much the lighter. Reactants and products are each at their lowest found, and apart, from runs that aren't among those timed here. Atoms count as bonded within 1.22 times the sum of their covalent radii plus 0.1 Å, and hollows of different stacking aren't told apart.", "search": "The learned potential PET-MAD began 18 scans and 40 guesses with the bonds half made, and refined the lowest, which it also tried at 24 other places. Another learned potential climbed from 32 copies of the lowest tops. DFT tried 4 of the lowest paths, and a lower one may exist. Moves between sites and conformers are taken to be faster than the step. One calculator jumped between all these structures, which is the likely cause of any warning on its trajectory's energy.", "known_errors": ["Against 15 barriers of small molecules on Ru, Rh, Ir and NiAl, derived from measurements (three are those of functionals that match molecular beams, one of them RPBE), the mean absolute error was 0.41 eV (46% of the mean size) in rev-vdW-DF2, 0.50 (55%) in r²SCAN+rVV10, 0.35 (39%) in optB88-vdW and 0.16 (18%) in RPBE. On average rev-vdW-DF2 put the 7 from the gas 0.56 eV (77%) too low, the 5 splittings on the surface 0.29 eV (31%) too low and the 3 recombinations 0.28 eV (22%) too high. In rev-vdW-DF2, 29 differences between them of over 0.2 eV (0.87 on average) were 58% off, and 86% had the right sign. So rev-vdW-DF2 missed our pass mark (0.2 eV and 25%, with differences under 50% off and 85% right in sign). RPBE met it. Trends between faces are barely tested. No measured case had a halogen, a precursor or a large ligand, or was on Mo or a silicide.", "A random 162 steps were searched again on PET-MAD alone, about three times as hard and from another seed. In rev-vdW-DF2 its top was over 0.1 eV lower (about 14% of a typical barrier) in 24, and that much higher in 11. Only 10 of the lower ones were converged saddles that lead to the products, and those were at most 0.5 eV lower.", "As a test of the program alone, VASP made r²SCAN+rVV10 single points on the same structures for 1099 steps of smaller fragments without spin. Its barriers differed from our DFT code's by a mean 0.004 eV (0.6% of their mean size), and by at most 0.03."], "outcome": "The top is a saddle that was converged on DFT's forces, with a negative curvature along its mode. DFT relaxations from its two sides gave the structures before and after it. Those could stop at 0.05 eV/Å, so either may be a shelf and no true minimum.", "top_above_the_reactants_eV": {"rev-vdW-DF2": 0.31, "r²SCAN+rVV10": 0.34, "optB88-vdW": 0.3, "RPBE": 0.3, "range": "0.04 eV, 13% of their mean size (0.04 eV without RPBE)"}, "reaction_energy_eV": {"rev-vdW-DF2": -0.59, "r²SCAN+rVV10": -0.65, "optB88-vdW": -0.56, "RPBE": -0.5, "range": "0.15 eV, 26% of their mean size (0.09 eV without RPBE)", "signs": "agree"}, "rates": {"about": "By transition-state theory, at kT/h over the highest in free energy of the top and the two sides, with no tunnelling, diffusion or count of equivalent paths. Where two fragments meet, a constant is per site, and is to be multiplied by both coverages. The adsorbate's atoms vibrate harmonically on a rigid slab, with imaginary modes and those under 50 cm⁻¹ raised to that, which understates the entropy of what is loosely bound.", "°C": [200, 300, 400], "forward": {"rev-vdW-DF2_zero_point_change_to_the_top_eV": -0.08, "rev-vdW-DF2_prefactor_over_the_top_at_300_°C_per_s": "7.7e+12", "log10_rate_constant_per_s": {"rev-vdW-DF2": [10.4, 10.8, 11.2], "r²SCAN+rVV10": [10.1, 10.7, 11.0], "optB88-vdW": [10.5, 11.0, 11.3], "RPBE": [10.5, 11.0, 11.3], "range": [0.4, 0.3, 0.3], "range_without_RPBE": [0.4, 0.3, 0.3]}}, "backward": {"rev-vdW-DF2_zero_point_change_to_the_top_eV": -0.01, "rev-vdW-DF2_prefactor_over_the_top_at_300_°C_per_s": "8.2e+12", "log10_rate_constant_per_s": {"rev-vdW-DF2": [3.3, 5.0, 6.2], "r²SCAN+rVV10": [2.4, 4.3, 5.6], "optB88-vdW": [3.8, 5.4, 6.5], "RPBE": [4.4, 5.9, 7.0], "range": [2.0, 1.6, 1.4], "range_without_RPBE": [1.4, 1.1, 0.9]}}}, "in_rev-vdW-DF2": {"apart": {"CH2*": "C to 3 Ru; H to 1 Ru", "CH*": "C to 4 Ru", "H*": "H to 2 Ru"}, "along_the_path": {"before": {"eV_against_the_top_on_the_structures_mesh": -0.12, "parting_C1–H2_Å": 1.19, "bonded": "C to 3 Ru; H to 1 Ru"}, "top": {"eV_against_the_top_on_the_structures_mesh": 0.0, "parting_C1–H2_Å": 1.52, "bonded": "C to 3 Ru; H to 1 Ru"}, "after": {"eV_against_the_top_on_the_structures_mesh": -0.67, "parting_C1–H2_Å": 3.13, "bonded": "C to 3 Ru; H to 2 Ru"}}, "at_the_top": {"bonds_to_the_slab_Å": {"C1–Ru(s)": [2.03, 2.05, 2.06], "H2–Ru(s)": [1.67]}, "own_bonds_Å": {"C1–H3": 1.1}, "bader_charge_e": -0.52, "bader_charges_e": {"C1": -0.53, "H2": -0.06, "H3": 0.07}, "work_function_eV": {"clean": 4.87, "with_it": 4.83}, "d_band_centre_of_the_bonded_atoms_when_clean_eV": -1.39, "largest_move_of_a_slab_atom_Å": 0.11, "wavenumbers_cm-1": "758i 315 402 421 549 600 963 1845 2960", "structure_Å": "C1 0.00 0.00 0.88; H2 -0.67 1.23 1.46; H3 0.54 -0.16 1.83; Ru(s) 1.13 0.13 -0.84; Ru(s) -1.25 1.29 -0.10; Ru(s) -0.92 -1.53 -0.08"}}, "run_times": ["a search for a fragment's poses with the learned potential PET-MAD (83 atoms): 196 s on 16 vCPUs (Intel Xeon).", "a search for a step's saddles with the learned potential PET-MAD (83 atoms): 613 s on 16 vCPUs (AMD EPYC).", "rev-vdW-DF2 search for a saddle and its ends in our DFT code, with the learned potential PET-MAD choosing the steps, 2 runs (83 atoms): 804 to 1,304 s each on 16 vCPUs (AMD EPYC, Intel Xeon).", "rev-vdW-DF2 relaxation of a slab in our DFT code (80 atoms): 45 s on 16 vCPUs (AMD EPYC).", "rev-vdW-DF2 single point on a slab in our DFT code, with a search for lower electronic states, 3 runs (80 to 83 atoms): 29 to 423 s each on 16 vCPUs (AMD EPYC).", "r²SCAN+rVV10 single point on a slab in our DFT code, with a search for lower electronic states, 2 runs (80 to 83 atoms): 156 to 374 s each on 16 vCPUs (AMD EPYC, Intel Xeon).", "optB88-vdW single point on a slab in our DFT code, with a search for lower electronic states, 2 runs (80 to 83 atoms): 54 to 133 s each on 16 vCPUs (AMD EPYC, Intel Xeon).", "RPBE single point on a slab in our DFT code, with a search for lower electronic states, 2 runs (80 to 83 atoms): 37 to 65 s each on 16 vCPUs (AMD EPYC).", "searches for saddles and their ends with a learned potential, and not DFT (83 atoms): 21 s on one shared H100.", "rev-vdW-DF2 force constants of an adsorbate by finite differences in our DFT code (83 atoms): 539 s on 16 vCPUs (Intel Xeon)."]}